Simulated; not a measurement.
{"formula": "Y4Ru3Rh", "space_group": "P4/mmm", "property": "relaxed structure and formation energy", "method": {"name": "r²SCAN", "program": "dft", "known_error": "On alloys and other crystals with few anions or none in our tests, it missed measured formation enthalpies by 0.05 eV per atom and volumes by 1.5% on average. Its competing phases and elements may have used any of our builds. Put on one zero, their energies agreed within 0.13 meV per atom in nine of ten, but about one magnetic run in fifty ended in another state."}, "notes": ["A learned potential took the relaxation's first steps, and DFT finished it. No distortion of lower symmetry was looked for, except any that an order of spins or orbitals brings, so the crystal may be unstable against one.", "The hull is built from a list of measured and predicted phases of these elements, in the same method. Most of those were relaxed by a learned potential and then loosely by DFT, which in a few left the potential's cell as it was.", "In our tests the cohesive energies of 22 transition metals missed by 0.4 eV per atom on average, and a compound carries its elements' errors in proportion.", "The states at the Fermi level are averaged over about 0.1 eV.", "A label such as Ru1 counts that element's sites, in the structure's order.", "The formation energy is relative to hcp Y (ferromagnetic in r²SCAN, unlike the real metal; the moments lower that metal by about 40 meV per Y atom), hcp Ru and fcc Rh.", "Our list of phases has no other structure of this formula, so none was compared."], "structure": {"cell": {"a": 4.804, "c": 6.788}, "sites": [["Y", "4i", 0, 0.5, 0.2484], ["Ru", "1a", 0, 0, 0], ["Ru", "1b", 0, 0, 0.5], ["Ru", "1c", 0.5, 0.5, 0], ["Rh", "1d", 0.5, 0.5, 0.5]], "relaxed_in": "r²SCAN", "before_relaxation": {"source": "a guess, made by putting other elements into another crystal's structure, and relaxing or resizing it with learned potentials", "space_group": "P4/mmm", "cell": {"a": 4.794, "c": 6.787}, "sites": [["Y", "4i", 0, 0.5, 0.2476], ["Ru", "1a", 0, 0, 0], ["Ru", "1b", 0, 0, 0.5], ["Ru", "1c", 0.5, 0.5, 0], ["Rh", "1d", 0.5, 0.5, 0.5]]}}, "values": {"formation_energy_eV_per_atom": -0.448, "energy_above_hull_meV_per_atom": 20, "cohesive_energy_eV_per_atom": 5.55, "band_gap_eV": 0.0, "states_at_fermi_level_per_eV_per_atom": 0.53, "unenhanced_sommerfeld_coefficient_mJ_per_K2_per_mol_of_atoms": 1.25, "density_g_per_cm3": 8.08, "volume_Å3_per_atom": 19.58, "magnetic_order": "none", "dimensions_of_bonding": 3, "is_polar": false, "nearest_neighbours_Å": {"Y–Ru": 2.93, "Y–Rh": 2.95}, "neighbours": {"Y": "6 Ru (4 at 2.93 and 2 at 2.95 Å), 2 Rh at 2.95 Å and 6 Y (1 at 3.37, 4 at 3.40 and 1 at 3.42 Å)", "Ru1": "8 Y at 2.93 Å and 6 Ru (2 at 3.39 and 4 at 3.40 Å)", "Ru2": "8 Y at 2.95 Å, 2 Ru at 3.39 Å and 4 Rh at 3.40 Å", "Ru3": "8 Y at 2.93 Å, 2 Rh at 3.39 Å and 4 Ru at 3.40 Å", "Rh": "8 Y at 2.95 Å and 6 Ru (2 at 3.39 and 4 at 3.40 Å)"}, "lowest_mixture_of_other_formulas": [{"formula": "Y3Ru2", "space_group": "I4/mmm", "share_of_atoms": 0.391, "formation_energy_eV_per_atom": -0.331, "structure_is_by_analogy": true}, {"formula": "Y3RuRh2", "space_group": "Cmmm", "share_of_atoms": 0.375, "formation_energy_eV_per_atom": -0.706, "structure_is_from": "Alexandria"}, {"formula": "YRu2", "space_group": "P6_3/mmc", "share_of_atoms": 0.234, "formation_energy_eV_per_atom": -0.314, "structure_is_from": "the Materials Project"}], "energy_above_that_mixture_meV_per_atom": 20}, "notes_on_the_results": {"notes": ["The relaxed crystal is itself among the listed phases, one built by analogy with a form of Y₄Ru₃Zn.", "No lower state came from starting with parallel or opposed spins."]}, "run_times": {"relaxation_and_ground_state": ["The learned potential PET-MAD, first guess at the structure, which DFT may not use (8 atoms): 12 s on 4 vCPUs (AMD EPYC).", "r²SCAN single point, 9 runs (8 atoms): from 7 s (216 k-points, light settings) to 12 s (500 k-points) on 4 vCPUs (AMD EPYC), summing to 93 s.", "r²SCAN single point, 2 runs (16 atoms, 108 k-points, spin-polarised, light settings): 10 to 11 s each on 16 vCPUs (AMD EPYC).", "r²SCAN relaxation (8 atoms, 256 k-points, 4 steps): 25 s on 4 vCPUs (AMD EPYC).", "r²SCAN single point with band energies (8 atoms, 256 k-points, bands at 149 k-points): 17 s on 4 vCPUs (AMD EPYC).", "Together these used 15 vCPU-minutes."]}}